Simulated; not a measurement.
{"formula": "Ba3Fe2Ge4O14", "space_group": "C2", "property": "band gap", "method": {"name": "HSE06, without phonons or spin–orbit coupling", "program": "dft", "known_error": "In our tests on 44 magnetic insulators of 3d metals, HSE06 missed the measured gap, mostly an edge of absorption, by 0.7 eV on average, and was usually too wide."}, "notes": ["The least direct gap is taken within one spin.", "Excitations within a partly filled d shell can absorb light far below this gap.", "The remaining notes are on the crystal's structure and ground state.", "r²SCAN+U can choose the wrong magnetic order, or give one to a crystal that really has none."], "values": {"band_gap_eV": 3.71, "gap_type": "between opposite spins", "valence_top_at": "Γ", "conduction_bottom_at": "Γ", "least_direct_gap_eV": 3.8, "least_direct_gap_at": "Γ", "sizes_of_the_largest_moments_within_atomic_spheres_μB": {"Fe": 3.98}}, "structure": {"cell": {"a": 14.935, "b": 8.477, "c": 5.266, "beta": 90.91}, "sites": [["Ba", "2a", 0, 0, 0], ["Ba", "4c", 0.2066, 0.6417, 0.9925], ["Fe", "2a", 0, 0.4354, 0], ["Fe", "2b", 0, 0.6655, 0.5], ["Ge", "4c", 0.1238, 0.3109, 0.4878], ["Ge", "4c", 0.168, 0.9341, 0.5091], ["O", "4c", 0.055, 0.259, 0.2347], ["O", "4c", 0.0588, 0.5869, 0.2225], ["O", "4c", 0.0866, 0.8173, 0.6517], ["O", "4c", 0.1047, 0.438, 0.737], ["O", "4c", 0.1547, 0.1263, 0.6435], ["O", "4c", 0.1701, 0.9327, 0.1854], ["O", "4c", 0.2286, 0.3714, 0.345]], "relaxed_in": "r²SCAN+U (U = 2.5 eV on Fe)", "starting_structure": "a calculated one from the Materials Project"}, "ground_state": {"method": "r²SCAN+U", "program": "dft", "energy_above_hull_meV_per_atom": 4, "band_gap_eV": 2.69, "magnetic_order": "ferrimagnetic"}, "notes_on_the_results": {"notes": ["The valence top is in the spin of the positive moments, and the conduction bottom in the other."]}, "run_times": {"this_property": ["HSE06 single point with band energies (23 atoms, 30 k-points, bands at 4 k-points, spin-polarised): 2.0 min on 16 vCPUs (AMD EPYC)."]}}